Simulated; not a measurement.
{"formula": "Cs2EuCl5", "space_group": "Pnma", "property": "electric field gradients and quadrupole couplings", "method": {"name": "r²SCAN+rVV10", "program": "dft", "known_error": "In our tests on 74 crystals, none a known magnet or with a U, 83 quadrupole couplings lay typically 10% from the measured ones, but small ones can be far off, and in four salts with nearly degenerate d orbitals Fe's Mössbauer splittings were mostly 1.6 to 3 times too large."}, "notes": ["The gradients are for atoms at rest. Vzz is the tensor's principal value of largest size. A coupling is the size of eQVzz/h, for the isotope's tabulated quadrupole moment Q (Stone, IAEA, INDC(NDS)-0833, 2021). A site's number counts its element's sites in the structure's order.", "Spin–orbit coupling is left out, which can move the gradients at and beside Eu. In our tests it moved some heavy elements' by next to nothing, and Bi's in Bi₂Se₃ by over half.", "The gradients are those of the magnetic state, whose order, uneven filling of the orbitals or slight distortion can give a site a gradient or an asymmetry that the structure's symmetry forbids. Where it makes a site's atoms differ, the largest is given. An NQR line leaves out the hyperfine field of that order, which would split it.", "The remaining notes are on the crystal's structure and ground state.", "r²SCAN puts Eu's filled 4f levels too high, which narrows the gap of a compound of divalent Eu or closes it, and its volume can be 5% too small. It also binds trivalent Eu too weakly, by about 0.6 eV for each Eu atom beyond its usual error, in our test against measurement.", "Beside the open 4f shell of trivalent Ce, Eu or Yb, the gap in r²SCAN+rVV10 usually opens at the 4f levels, and was 4 to 8 times too narrow in our tests on five oxides.", "r²SCAN+rVV10 can choose the wrong magnetic order, or give one to a crystal that really has none."], "caution": "Some of these results are doubtful; see the notes after them.", "values": {"sites": {"Cs1": {"Vzz_1e21_V_per_m2": -2.4, "asymmetry": 0.21, "isotope": "133Cs", "quadrupole_coupling_size_MHz": 0.199, "highest_NQR_line_MHz": 0.042}, "Cs2": {"Vzz_1e21_V_per_m2": -3.3, "asymmetry": 0.5, "isotope": "133Cs", "quadrupole_coupling_size_MHz": 0.274, "highest_NQR_line_MHz": 0.057}, "Eu": {"Vzz_1e21_V_per_m2": null}, "Cl1": {"Vzz_1e21_V_per_m2": 5.1, "asymmetry": 0.3, "Vzz_axis": "towards a neighbouring Eu", "isotope": "35Cl", "quadrupole_coupling_size_MHz": 10.1, "highest_NQR_line_MHz": 5.11}, "Cl2": {"Vzz_1e21_V_per_m2": 4.37, "asymmetry": 0.25, "Vzz_axis": "towards a neighbouring Eu", "isotope": "35Cl", "quadrupole_coupling_size_MHz": 8.64, "highest_NQR_line_MHz": 4.36}, "Cl3": {"Vzz_1e21_V_per_m2": 3.64, "asymmetry": 0.16, "Vzz_axis": "at 27° to its shortest bond (to Eu)", "isotope": "35Cl", "quadrupole_coupling_size_MHz": 7.19, "highest_NQR_line_MHz": 3.61}, "Cl4": {"Vzz_1e21_V_per_m2": -2.43, "asymmetry": 0.96, "Vzz_axis": "at 81° to its shortest bond (to Eu)", "isotope": "35Cl", "quadrupole_coupling_size_MHz": 4.8, "highest_NQR_line_MHz": 2.74}}}, "structure": {"cell": {"a": 9.359, "b": 7.541, "c": 15.245}, "sites": [["Cs", "4c", 0.0312, 0.25, 0.2076], ["Cs", "4c", 0.3279, 0.25, 0.9187], ["Eu", "4c", 0.3134, 0.25, 0.5676], ["Cl", "4a", 0, 0, 0], ["Cl", "4c", 0.2038, 0.25, 0.4058], ["Cl", "4c", 0.4766, 0.25, 0.7083], ["Cl", "8d", 0.1538, 0.5142, 0.6222]], "relaxed_in": "r²SCAN+rVV10", "starting_structure": "a calculated one from the Materials Project"}, "ground_state": {"method": "r²SCAN+rVV10", "program": "dft", "energy_above_hull_meV_per_atom": 12, "magnetic_order": "ferromagnetic", "kind_of_order_is_decided_in_this_method": false}, "notes_on_the_results": {"notes": ["In 10²¹ V/m², Vzz comes out as −2.65 (asymmetry 0.24) at Eu. That isn't given as a value, since the f shell isn't half full, and this calculation can't be relied on for which of its orbitals are filled.", "By Löwdin's projections, Cl1's p orbital along the axis of Vzz holds 1.75 electrons, and the two across it 1.83 each on average; Cl2's p orbital along the axis of Vzz holds 1.75 electrons, and the two across it 1.84 each on average; Cl3's p orbital along the axis of Vzz holds 1.76 electrons, and the two across it 1.82 each on average. These counts move charge from anions to cations, so they compare only between sites with like neighbours, and to about 0.03 electron. In our tests an imbalance of under 0.2 electron followed the gradient poorly.", "Where the asymmetry is near 1, Vzz's sign and axis say little.", "The remaining notes are on the crystal's structure and ground state.", "The crystal lies 12 meV per atom above another structure of this formula, one built by analogy with a form of Cs₂LaCl₅, in space group Pnma too but with its atoms arranged differently.", "Its Eu has a moment of about 6 μB, which marks it as trivalent, or nearly so. The real trivalent ion has no moment in its ground state, since its orbital moment, which is left out here, cancels its spin. r²SCAN+rVV10 also puts its one empty majority-spin 4f level at or just above the Fermi level, which closes any real gap or makes it far too narrow.", "The magnetic order is undecided, since the lowest states are too close to rank with confidence.", "The gap depends on the order: in r²SCAN+rVV10 and on the same k-points, another state, with opposed spins and no net moment, has a gap that is 0.06 eV wider."]}, "run_times": {"this_property": ["r²SCAN+rVV10 single point with electric field gradients (32 atoms, 36 k-points, spin-polarised): 3.7 min on 16 vCPUs (Intel Xeon).", "r²SCAN+rVV10 single point (32 atoms, 36 k-points, spin-polarised): 3.2 min on 16 vCPUs (Intel Xeon).", "Together these used 1.8 vCPU-hours."]}}